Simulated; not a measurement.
{"formula": "TaN", "space_group": "P-6m2", "property": "dilute substitutional solute", "of": {"solute": "V", "on_the_site_of": "Ta"}, "method": {"name": "r²SCAN supercell, relaxed in a fixed cell and corrected for its strain", "program": "dft", "known_error": "In pure non-magnetic metals, plain r²SCAN missed 22 measured heats of solution by 0.13 eV on average and up to 0.5, 32 changes of volume by 0.6 Å³ and up to 3.8, with transition metals' the worst, and 18 bindings with a vacancy by 0.07 eV and up to 0.2, and all three heats at saturation were 0.3 to 0.7 eV too high; no compound was checked."}, "notes": ["One atom of V took the place of one of Ta in a supercell of 64 atoms that repeats every 9.7 Å, and the atoms were relaxed in the fixed cell.", "No site between the atoms was calculated. Each relaxation kept its starting symmetry, so a lower form with less would have been missed. Zero-point motion and the entropy of vibrations are left out.", "The values leave out spin–orbit coupling.", "The remaining notes are on the crystal's structure and ground state.", "A real form can lie above another if it is made at high pressure or temperature. DFT can also misrank two forms, as r²SCAN puts rutile above anatase, and hcp Co above bcc."], "structure": {"cell": {"a": 2.936, "c": 2.885}, "sites": [["Ta", "1a", 0, 0, 0], ["N", "1d", "1/3", "2/3", 0.5]], "relaxed_in": "r²SCAN", "starting_structure": "a measured one from the Crystallography Open Database"}, "values": {"replaces": "Ta", "heat_of_solution_from_its_element_eV": -1.36, "chemical_potential_of_the_replaced_atom_for_that_heat_from_its_element_eV": -1.59, "heat_of_solution_at_saturation_eV": 0.27, "change_of_volume_Å3_per_solute_atom": -3.8}, "ground_state": {"method": "r²SCAN", "program": "dft", "energy_above_hull_meV_per_atom": 22, "magnetic_order": "none"}, "notes_on_the_results": {"notes": ["Its heat of solution on Ta is −1.36 eV, counted from bcc V (space group Im-3m), so dissolving it gives off heat. That is for the growth of the host that favours the solute most, with a chemical potential, counted from the element at 0 K, of −1.59 eV for Ta, in equilibrium with solid Ta₃N₅ from the Materials Project. At saturation the heat on Ta is 0.27 eV, with chemical potentials, counted from the elements at 0 K, of −1.62 eV for V and −1.59 eV for Ta, in equilibrium with solid VN from the Materials Project. The higher that is, the less dissolves there. The other elements' sites weren't calculated, and may be cheaper.", "Relaxing moves the nearest atoms: 6 N by 0.01 Å inwards on average. By the cell's stress and the host's bulk modulus, each atom of V would shrink the crystal by 3.8 Å³, or 35% of a mean atom's volume. For the fixed cell's strain, 0.02 eV has been taken off its energy there. The V has next to no moment.", "The remaining notes are on the crystal's structure and ground state.", "The crystal lies 22 meV per atom above another structure of this formula, a measured one (COD 2106407) in space group P-62m."]}, "run_times": {"this_property": ["Choice of a supercell: 3 s on 16 vCPUs (Intel Xeon).", "r²SCAN single point, 3 runs (2 atoms, 6,912 k-points): 11 to 13 s each on 4 vCPUs (Intel Xeon), summing to 36 s.", "r²SCAN single point, 2 runs (64 atoms): 1.9 min (3×3×3 k-mesh, spin-polarised) and 2.2 min (6×6×6 k-mesh) on 16 vCPUs (AMD EPYC).", "r²SCAN relaxation in a fixed cell, 4 runs (64 atoms, 3×3×3 k-mesh, 4 steps): from 56 s to 90 s (spin-polarised) on 16 vCPUs, summing to 4.9 min.", "Together these used 2.4 vCPU-hours.", "Its runs, timed or not, include those on the perfect crystal, but not any shared ones behind its elements' energies and its competing phases."]}}